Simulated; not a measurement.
{"formula": "InGa3N4", "space_group": "P3m1", "property": "point defect", "of": {"defect": "Sn on In's site"}, "method": {"name": "r²SCAN supercell at one k-point, searched from several starting structures in PBEsol, corrected for its size, and set against HSE06's band edges", "program": "VASP 6.6.1, with our DFT code for the band edges and the permittivity, and pydefect 0.10.1 for the correction"}, "notes": ["Charges from +1 to −1 were calculated, in a supercell of 72 atoms whose images lie 9.8 Å apart. There, at one mean-value k-point, away from Γ, VASP relaxed ten defect structures with PBEsol, and then, with r²SCAN, the best at each charge that the defect held. A relaxation stops, often at its first step in the second functional, once it is predicted to gain under 4 meV more in the first or 8 meV in the second, and that gain is counted. One that runs out of steps may have up to 50 meV left. The size correction (after Kumagai and Oba) uses a static permittivity of 10.8 to 11.2 by axis.", "Only the nearest neighbours are listed, so longer bonds may be left out."], "caution": "Some of these results are doubtful; see the notes after them.", "structure": {"cell": {"a": 3.267, "c": 10.718}, "sites": [["In", "1a", 0, 0, 0], ["Ga", "1a", 0, 0, 0.4997], ["Ga", "1b", "1/3", "2/3", 0.2605], ["Ga", "1b", "1/3", "2/3", 0.7387], ["N", "1a", 0, 0, 0.2031], ["N", "1a", 0, 0, 0.6814], ["N", "1b", "1/3", "2/3", 0.4422], ["N", "1b", "1/3", "2/3", 0.9181]], "relaxed_in": "r²SCAN", "starting_structure": "a calculated one from the Alexandria database"}, "values": {"host_band_gap_eV": 1.86, "stable_charges": [1, 0], "transition_levels": [{"charges": "+1/0", "above_valence_band_eV": 1.84, "below_conduction_band_eV": 0.02, "kind": "shallow donor"}], "formation_energy_with_fermi_level_at_valence_band_top_eV": {"+1": -1.39, "0": 0.45}, "formation_energy_with_fermi_level_in_mid_gap_eV": -0.46, "growth_for_these_energies": {"chemical_potentials_from_elements_at_0_K_eV": {"Sn": 0.0, "In": 0.0}, "in_equilibrium_with": ["the phases into which the crystal would decompose, in its place", "elemental In", "elemental Sn", "solid InN from the Materials Project"]}}, "ground_state": {"method": "r²SCAN", "program": "our DFT code", "energy_above_hull_meV_per_atom": 64, "magnetic_order": "none"}, "notes_on_the_results": {"notes": ["Aligned by the mean electrostatic potential, HSE06's valence-band top lies 0.54 eV below r²SCAN's, and its conduction-band bottom 0.26 eV above r²SCAN's, whose gap is 1.05 eV with the supercell's settings. Unless it is said below, a deep level stays put while those edges move, so its depth changes by that edge's shift.", "The level (+1/0) is shallow: no deeper state of its electron was found by a search that began in PBEsol, and a hydrogen-like model with a calculated band mass of 0.15 free-electron masses binds it by roughly 0.017 eV.", "At a charge of +1, it has 4 N at 2.02 to 2.12 Å, where In had 4 N at 2.08 to 2.18 Å.", "By these energies the crystal can't form from N₂ at 1000 K and 1 bar (−1.03 eV for N), so, of the growths that its competing phases allow, the one that needs the least of that gas is taken, whether or not it is the best. These energies put the crystal 64 meV per atom above its competing phases of other formulas, so it is taken as level with them, which narrows the chemical potentials' range or fixes them.", "At a charge of −1 the extra electrons spread widely from each of the search's usual starting structures that settled in PBEsol, whose conduction band lies too low. So four distorted starting structures were relaxed again at a k-point where that band lies 0.77 eV higher. The lowest structure that kept those electrons localised gave no such state back at the usual k-point, with its atoms held. A DX centre isn't ruled out.", "With the Fermi level less than 1.39 eV above the valence-band top its energy is below zero, so it would form until it had pushed the Fermi level back. No growth is in equilibrium with so unstable a crystal. Its own atoms' chemical potentials are on average 0.06 eV higher than those that are used, and one element's may be many times that, which would shift the formation energies, but not the levels.", "The remaining notes are on the crystal's structure and ground state.", "At its size, the gap in r²SCAN is typically 20 to 40% too narrow, by our tests, and can be under half the real one."], "on_the_method": {"known_error": "Twenty donors' levels were 0.15 eV from measured ones on average, but the seven deeper than 0.1 eV were 0.4 off and the worst 1.4; formation energies were 0.5 eV off for Schottky and Frenkel pairs, nearly all in halides, and a like calculation of neutral oxygen vacancies was 0.8 eV off."}}, "run_times": {"this_property": ["Our DFT code, r²SCAN single point (8 atoms, 144 k-points): 4 s on 4 vCPUs (AMD EPYC).", "Our DFT code, HSE06 single point (8 atoms, 192 k-points): 21 s on 16 vCPUs (AMD EPYC).", "Our DFT code, r²SCAN single point with band energies (8 atoms, 225 k-points, bands at 4 k-points): 5 s on 4 vCPUs (AMD EPYC).", "Our DFT code, r²SCAN DFPT Γ-point phonons, permittivity and Born charges with their ground state (8 atoms, 225 k-points, 972-point k-mesh for the density and further k-points of its own for the field's response): 68 s on 16 vCPUs (AMD EPYC).", "pydefect, finite-size charge corrections, 10 runs: 2 to 3 s each on 4 vCPUs (AMD EPYC), summing to 25 s.", "Its runs, timed or not, include those on the perfect crystal, and any on an element, but not those behind its hull of competing phases."]}}